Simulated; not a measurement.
{"formula": "CsAu", "space_group": "Pm-3m", "property": "a U for most anions' p and metals' d shells, and the gap", "method": {"name": "ACBN0, starting from the crystal as relaxed in r²SCAN", "program": "Octopus 16.4; Quantum ESPRESSO 7.5", "run_in": "PBEsol+U by ACBN0", "as_run": ["Octopus calculated a U, less its J, for each shell below, from its own orbitals and occupations by ACBN0, self-consistently in PBEsol, without spin or spin–orbit coupling and with no atom moved."], "by_quantity": ["band gap: PBEsol with ACBN0's U's; with no U on a p shell"], "in_general": "ACBN0 gives most anions' p shells and most metals' filled or filling d shells a U, from their Hartree–Fock energy, self-consistently in PBEsol without spin–orbit coupling. Its orbitals aren't orthogonalised, which can change gaps by 1 eV. A magnet starts from its ground state's order, and its orbitals' states aren't searched. On 67 crystals, four magnetic, our tests missed measured gaps by 0.5 eV on average, and by up to 2.4. Octopus calculates the U's and the bands, and Quantum ESPRESSO checks the gap with the same U's. Our own scripts read the gaps from them."}, "notes": ["Octopus calculated a U, less its J, for each shell below, from its own orbitals and occupations by ACBN0, self-consistently in PBEsol, without spin or spin–orbit coupling and with no atom moved.", "The band edges were sought on the k-mesh, and at the ground state's own edges and nearest valleys.", "No p shell gets a U in this crystal, so a gap between s and p bands stays about as narrow as in plain PBEsol."], "values": {"band_gap_by_ACBN0_in_eV": "0.79 (with no U on a p shell)", "mean_U_of_the_most_electronegative_anion's_p_shell_by_ACBN0_in_eV": null}, "structure": {"cell": {"a": 4.274}, "sites": [["Cs", "1a", 0, 0, 0], ["Au", "1b", 0.5, 0.5, 0.5]], "relaxed_in": "r²SCAN", "starting_structure": "a measured one from the Crystallography Open Database"}, "notes_on_the_results": {"notes": ["Hubbard U: Au 5d 9.35 eV. No other shell gets one. A state counts towards a U by its share on that shell, so the U is smaller, often by half, where the shell's band mixes with another.", "Band gap: those U's give 0.79 eV (Quantum ESPRESSO, which checks it, gives 0.79 eV). It is indirect, and the least direct one is 1.44 eV. In plain PBEsol, on the same structure, the gap is 0.91 eV."]}, "run_times": {"this_calculation": ["Octopus, PBEsol ACBN0 self-consistent DFT+U ground state with a second run without U (2 atoms, 4×4×4 k-mesh, 26×26×26 real-space grid): 56 s on 16 vCPUs (AMD EPYC)."]}}